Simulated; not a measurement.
{"formula": "Tc4Si7", "space_group": "P-4c2", "property": "band gap", "method": {"name": "HSE06, without phonons or spin–orbit coupling, but for the values that name the coupling", "program": "dft", "known_error": "In our tests on 150 semiconductors to which it gave 1 to 4 eV, HSE06 missed the measured gap by 0.3 eV on average, and was up to about 1 eV too narrow in ionic ones."}, "notes": ["The remaining notes are on the crystal's structure and ground state.", "The crystal lies 13 meV per atom above another structure of this formula, one built by analogy with a form of Re₄Si₇, in space group Cm.", "A real form can lie above another if it is made at high pressure or temperature. DFT can also misrank two forms, as r²SCAN puts rutile above anatase, and hcp Co above bcc."], "values": {"band_gap_eV": 1.74, "gap_type": "indirect", "valence_top_at": "Γ", "conduction_bottom_at": "X", "least_direct_gap_eV": 1.8, "least_direct_gap_at": "X", "band_gap_with_spin_orbit_eV": 1.74}, "structure": {"cell": {"a": 5.74, "c": 18.032}, "sites": [["Tc", "2a", 0, 0, 0.25], ["Tc", "2c", 0, 0, 0], ["Tc", "4h", 0.5, 0.5, 0.1306], ["Tc", "4i", 0, 0.5, 0.0647], ["Tc", "4i", 0, 0.5, 0.3077], ["Si", "4e", 0.3408, 0.3408, 0.25], ["Si", "8j", 0.1517, 0.1903, 0.3845], ["Si", "8j", 0.1535, 0.3298, 0.6839], ["Si", "8j", 0.2246, 0.3482, 0.959]], "relaxed_in": "r²SCAN", "starting_structure": "a calculated one from the Materials Project"}, "ground_state": {"method": "r²SCAN", "program": "dft", "energy_above_hull_meV_per_atom": 13, "band_gap_eV": 1.18, "magnetic_order": "none"}, "notes_on_the_results": {"notes": ["Spin–orbit coupling doesn't change the gap in r²SCAN on this structure, and so is taken not to change HSE06's."]}, "run_times": {"this_property": ["HSE06 single point with band energies (44 atoms, 36 k-points, bands at 6 k-points): 77 s on 32 vCPUs (AMD EPYC).", "r²SCAN+SOC single point with band energies (44 atoms, 16 k-points, with a search for the band edges over many further k-points): 3.9 min on 16 vCPUs (AMD EPYC).", "Together these used 1.7 vCPU-hours.", "Of these, the runs added for a study of the band edges with spin–orbit coupling (methods run: r²SCAN+SOC) used 63 vCPU-minutes.", "A calculation may also rest on runs that weren't added for it."]}}